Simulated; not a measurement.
{"formula": "CuGaOS", "space_group": "P2_1/c", "property": "point defect", "of": {"defect": "Si on Ga's site"}, "method": {"name": "HSE06 supercell at one k-point, with the atoms held where r²SCAN left them after a search in PBEsol, and corrected for its size", "program": "VASP 6.6.1, with our DFT code for the band gap and the permittivities, and pydefect 0.10.1 for the correction"}, "notes": ["Only the nearest neighbours are listed, so longer bonds may be left out.", "A shallow level's depth isn't the hybrid's own, since the model takes its mass and permittivity from the study in r²SCAN.", "The remaining notes are on the crystal's structure and ground state.", "r²SCAN puts Cu's and Ag's filled d levels too high, so such a compound's gap is typically 0.6 to 1.1 eV too narrow, and can close."], "caution": "Some of these results are doubtful; see the notes after them.", "structure": {"cell": {"a": 8.685, "b": 5.255, "c": 5.884, "beta": 86.36}, "sites": [["Cu", "4e", 0.0231, 0.2452, 0.4938], ["Ga", "4e", 0.3911, 0.0846, 0.6725], ["O", "4e", 0.468, 0.1907, 0.3785], ["S", "4e", 0.1461, 0.5139, 0.2384]], "relaxed_in": "r²SCAN", "starting_structure": "a calculated one from the Open Quantum Materials Database"}, "values": {"host_band_gap_eV": 1.34, "stable_charges": [1, 0], "transition_levels": [{"charges": "+1/0", "above_valence_band_eV": 1.31, "below_conduction_band_eV": 0.03, "kind": "shallow donor"}]}, "ground_state": {"method": "r²SCAN", "program": "our DFT code", "energy_above_hull_meV_per_atom": 90, "magnetic_order": "none"}, "notes_on_the_results": {"notes": ["Charges from +1 to −1 were calculated, in a supercell of 64 atoms whose images lie 10.5 Å apart. There, at one mean-value k-point, away from Γ, VASP relaxed twelve defect structures with PBEsol, and then, with r²SCAN, the best at each charge that the defect held. A relaxation stops, often at its first step in the second functional, once it is predicted to gain under 4 meV more in the first or 8 meV in the second, and that gain is counted. One that runs out of steps may have up to 50 meV left. The size correction (after Kumagai and Oba) uses a static permittivity of 8.4 to 11.0 by axis, from our DFT code's perturbation theory with r²SCAN. That functional gives this crystal a direct gap of only 0.44 eV, so the permittivity is a rough one, from a coarse k-mesh that avoids the points of high symmetry.", "VASP then ran HSE06 on two of the defect's structures and on the perfect cell, with the atoms held. Those are the states that were stable in r²SCAN or might become so, and the hybrid hasn't tested any other charge. The valence-band top is the perfect cell's highest level, moved by r²SCAN's step from its k-point to the true top, and the gap of 1.3 eV is HSE06's by our DFT code.", "As the Fermi level rises through the gap, the defect's charge goes from +1 to 0. (+1/0) is shallow: no deeper state of its electron was found, and a hydrogen-like model with a calculated band mass of 0.19 free-electron masses binds it by roughly 0.03 eV. No negative state was found to be stable in the gap.", "Counting from the valence-band top, the study from r²SCAN's energies, in the same gap, has (+1/0) shallow, about 0.03 eV from the conduction-band bottom by a hydrogen-like model.", "At a charge of +1, it has 3 O at 1.65 to 1.69 Å and 1 S at 2.11 Å, where Ga had 3 O at 1.85 to 1.91 Å and 1 S at 2.20 Å.", "In HSE06 some of the charge is in a band at a charge of 0, so that state is left out.", "These further numbers aren't settled. A state at a charge of 0 isn't counted, since some of the charge is in a band. If it is counted, then by HSE06's own states, at +1 and 0, (+1/0) lies 0.37 eV inside the conduction band. The energy of so spread an electron depends on the cell. At its one k-point, the perfect crystal's lowest empty level lies 0.73 eV above the conduction-band bottom, and the electron gains up to 0.12 eV by exchange with itself."], "on_the_method": {"known_error": "Twenty donors' levels were 0.13 eV from measured ones on average, but the eight deeper than 0.1 eV were 0.3 off and the worst 1.2."}}, "run_times": {"this_property": ["Our DFT code, r²SCAN single point (16 atoms, 36 k-points): 6 s on 4 vCPUs (AMD EPYC 9R45).", "Our DFT code, HSE06 single point (16 atoms, 75 k-points): 1.7 min on 16 vCPUs (Intel Xeon).", "Our DFT code, r²SCAN single point with band energies (16 atoms, 80 k-points, bands at 4 k-points): 20 s on 4 vCPUs (Intel Xeon).", "Our DFT code, r²SCAN DFPT permittivity and Born charges with their ground state (16 atoms, 32 k-points): 90 s on 16 vCPUs (AMD EPYC).", "Our DFT code, r²SCAN DFPT Γ-point phonons with their ground state (16 atoms, 32 k-points): 19 min on 16 vCPUs (Intel Xeon).", "pydefect, finite-size charge corrections, 12 runs: 2 to 4 s each on 4 vCPUs, summing to 34 s.", "Its runs, timed or not, include those on the perfect crystal, and the semilocal search for the defect's structures."]}}